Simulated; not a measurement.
{"formula": "W7MoSe16", "space_group": "P-6m2", "property": "point defect", "of": {"defect": "W vacancy", "site": ["W", "1a", 0, 0, 0]}, "method": {"name": "r²SCAN+rVV10 supercell at one k-point, searched from several starting structures in PBEsol, corrected for its size, and set against HSE06's band edges", "program": "VASP 6.6.1, with our DFT code for the band edges and the permittivity, and pydefect 0.10.1 for the correction", "known_error": "This sort of defect wasn't checked systematically, but donors' levels deeper than 0.1 eV were 0.4 eV from measured ones on average, and anion vacancies' 0.6 eV; formation energies were 0.5 eV off for Schottky and Frenkel pairs, nearly all in halides, and a like calculation of neutral oxygen vacancies was 0.8 eV off."}, "notes": ["Charges from +2 to −4 were calculated, in a supercell of 72 atoms whose images lie 11.4 Å apart. There, at one mean-value k-point, away from Γ, VASP relaxed 43 defect structures with PBEsol, and then, with r²SCAN+rVV10, the best at each charge that the defect held. A relaxation stops, often at its first step in the second functional, once it is predicted to gain under 4 meV more in the first or 8 meV in the second, and that gain is counted. One that runs out of steps may have up to 50 meV left. The size correction (after Kumagai and Oba) uses a static permittivity of 6.4 to 14.8 by axis. Of three sites it is on the one that is lowest at a charge of −4, by 0.06 and 0.12 eV in PBEsol. Its other charges were started only there, and on another site its levels may differ."], "caution": "Some of these results are doubtful; see the notes after them.", "values": {"host_band_gap_eV": 1.48, "stable_charges": [0, -1, -2, -3], "transition_levels": [{"charges": "0/-1", "above_valence_band_eV": 0.49, "below_conduction_band_eV": 0.99}, {"charges": "-1/-2", "above_valence_band_eV": 0.97, "below_conduction_band_eV": 0.51}, {"charges": "-2/-3", "above_valence_band_eV": 1.47, "below_conduction_band_eV": 0.01}], "formation_energy_with_fermi_level_at_valence_band_top_eV": {"+2": 4.21, "+1": 3.49, "0": 3.48, "-1": 3.97, "-2": 4.94, "-3": 6.42}, "formation_energy_with_fermi_level_in_mid_gap_eV": 3.23, "growth_for_these_energies": {"favours_the_defect": "most", "chemical_potentials_from_elements_at_0_K_eV": {"W": -1.84}, "in_equilibrium_with": ["elemental Se", "solid WSe₂ from the Materials Project"]}, "opposite_growth": {"chemical_potentials_from_elements_at_0_K_eV": {"W": 0.0}, "in_equilibrium_with": ["elemental W"], "adds_to_formation_energy_eV": 1.84}, "capture_of_a_carrier": {"charge_before": -2, "captures": "hole", "zero_phonon_line_eV": 0.97, "relaxation_energy_eV": 0.07, "mean_phonon_energy_meV": null, "huang_rhys_factor": null, "classical_barrier_to_nonradiative_capture_eV": null, "emission_peak_if_radiative_eV": 0.91, "emission_width_at_300_K_eV": 0.14}}, "structure": {"cell": {"a": 6.602, "c": 13.143}, "sites": [["W", "1a", 0, 0, 0], ["W", "3j", 0.5, 0.5, 0], ["W", "3k", 0.8327, 0.1673, 0.5], ["Mo", "1d", "1/3", "2/3", 0.5], ["Se", "2g", 0, 0, 0.3737], ["Se", "2h", "1/3", "2/3", 0.1267], ["Se", "6n", 0.5001, 0.4999, 0.3734], ["Se", "6n", 0.8333, 0.1667, 0.1267]], "relaxed_in": "r²SCAN+rVV10", "starting_structure": "an ordered model of a disordered alloy, made by putting other elements into a structure from the Materials Project or the Crystallography Open Database and relaxing it with the learned potential PET-OMat"}, "ground_state": {"method": "r²SCAN+rVV10", "program": "our DFT code", "energy_above_hull_meV_per_atom": 0, "magnetic_order": "none"}, "notes_on_the_results": {"notes": ["Aligned by the mean electrostatic potential, HSE06's valence-band top lies 0.19 eV below r²SCAN+rVV10's, and its conduction-band bottom 0.20 eV above r²SCAN+rVV10's, whose gap is 1.09 eV with the supercell's settings. These values leave out spin–orbit coupling, which narrows the ground state's gap by 0.07 eV. Unless it is said below, a deep level stays put while those edges move, so its depth changes by that edge's shift.", "No positive state was found to be stable in the gap (though the crossing (+1/0) lies only 0.02 eV inside the valence band).", "At a charge of −3, with one unpaired electron and 57% of the atoms' spin on three W, its 6 nearest Se (at first 2.53 Å away) move by up to 0.1 Å outwards and 0.2 Å inwards. At a charge of −2, its 6 nearest Se (at first 2.53 Å away) move by up to 0.1 Å outwards and 0.1 Å inwards. At a charge of −1, with one unpaired electron and 44% of the atoms' spin on two W, its 6 nearest Se (at first 2.53 Å away) move by up to 0.1 Å outwards and 0.2 Å inwards. At a charge of 0, its 6 nearest Se (at first 2.53 Å away) move by under 0.05 Å on average.", "At a charge of −2 the defect can capture a hole from the valence-band top, which frees 0.97 eV. The atoms then move, by 2.1 amu^½ Å in mass-weighted distance, and give 0.07 eV to phonons, so the emission peaks at 0.91 eV. They relax too little within the cell for the phonons' energy to be told from noise, but by a classical estimate the band is 0.14 eV wide at half its height at 300 K. As it came, that energy is 18 meV, for a Huang–Rhys factor of 3.7, which is only for information. The two states' parabolas cross 3.1 eV up, which is the classical barrier to capture without light. Any error in HSE06's gap passes into these energies. With so little relaxation the barrier can't be told from noise either. In our tests in GaN, this method's emission peaks were 0.15 to 0.9 eV too low.", "At a charge of −2 or above, the vacancy's holes can bond the anions around it in many ways. So further starting structures brought those anions together, or moved one towards the empty site. The most promising new structures, if any, were also relaxed in r²SCAN+rVV10, and count where it finds them clearly lower. A still lower one isn't ruled out. The spin isn't settled, since with two unpaired electrons the charge of 0 lies only about 0.04 eV higher than with none; and with three unpaired electrons the charge of −1 lies only about 0.05 eV higher than with one; and with two unpaired electrons the charge of −2 lies only about 0.05 eV higher than with none; and with three unpaired electrons the charge of −3 lies only about 0.03 eV higher than with one. That near the conduction-band bottom, and at so high a charge, (−2/−3) may not lie in the gap at all, given the error of the correction for the cell's size. Not every starting structure settled in the search for a distortion that traps a hole at a charge of −2, so a lower state at a charge of −1 may have been missed.", "These further numbers aren't settled. At a charge of −1 the search for a trapped hole found one that is bound by 0.92 eV, but only 18% of it lies on its leading atom. The distortion that traps the hole costs 0.07 eV, so that its light would peak at 0.50 eV.", "These numbers aren't settled, and are only for information. With the Fermi level at the valence-band top, the formation energy came out at 8.16 eV at a charge of −4.", "At a charge of +2, where it isn't stable, the last carriers may be the band's own, which only so small a cell holds near the defect. The size correction reaches 1.6 eV, so the energy at a charge of −3 is less sure. The level (−2/−3) lies inside r²SCAN's own conduction band, and would leave the gap if it moved with that edge to HSE06's. Each charge's spin was chosen at a k-point that splits degenerate levels, and in PBEsol unless another came close there, so a higher one may be the true one.", "The remaining notes are on the crystal's structure and ground state.", "At its size, the gap in r²SCAN+rVV10 is typically 20 to 40% too narrow, by our tests, and can be under half the real one."]}, "run_times": {"this_property": ["Our DFT code, r²SCAN single point, 2 runs (24 atoms): 18 s (32 k-points) and 41 s (108 k-points) on 4 vCPUs (AMD EPYC 9R45).", "Our DFT code, r²SCAN single point with band energies (24 atoms, 32 k-points, bands at 40 k-points): 27 s on 16 vCPUs (AMD EPYC).", "Our DFT code, r²SCAN single point with band energies, 3 runs (24 atoms): from 33 s (32 k-points, bands at 8 k-points) to 36 s (75 k-points, bands at 4 k-points) on 4 vCPUs (AMD EPYC), summing to 1.7 min.", "Our DFT code, HSE06 single point with band energies (24 atoms, 32 k-points, bands at 2 k-points): 2.4 min on 32 vCPUs (AMD EPYC).", "Our DFT code, r²SCAN DFPT Γ-point phonons, permittivity and Born charges with their ground state (24 atoms, 75 k-points, further k-points of its own for the field's response): 4.9 min on 16 vCPUs (AMD EPYC).", "pydefect, finite-size charge corrections, 54 runs: 2 to 4 s each on 4 vCPUs, summing to 2.1 min.", "Its runs, timed or not, include those on the perfect crystal, and any on an element, but not those behind its hull of competing phases."]}}